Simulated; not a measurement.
{"material": "NiSi₂ on H-terminated diamond(111)", "family": "contacts to diamond", "design": {"semiconductor": "diamond", "face": "(111)", "contact": "NiSi2", "termination": "H"}, "name": "NiSi₂ on H-terminated diamond(111)", "semiconductor": "diamond", "semiconductor_face": "(111)", "contact": "NiSi2", "contact_structure": "fluorite type", "contact_space_group": "Fm-3m", "spin": "none, so any magnetic order is left out", "terminating_element": "H", "segregated_element": null, "method": "Periodic cells of alternating semiconductor and contact, each with two interfaces and its own orientation of the contact, which takes the strain. The learned potential PET-MAD chose each cell's endings and arrangement. Our DFT code then relaxed all but the semiconductor's middle in r²SCAN (PAW, 480 eV). A barrier joins r²SCAN's Fermi level to the bulk's HSE06 band edges through the electrostatic potential in that middle, with spin–orbit coupling in the valence edge. It and the interface energy are means of the cell's two interfaces. The interface energy is against the bulk semiconductor and the strained contact, whose strain energy is the learned potential's, at the chemical potentials given, which are in the middle of any range that is left free, and against the pure element for any added atoms. That with no reservoir has each cell at the potentials that favour it least, of those that the two crystals allow. A relaxation has settled once its forces are under 0.12 eV/Å and the next step promises under 0.03 eV, or once they are under 0.35 eV/Å and two steps have gained under 0.03 eV.", "check_against_measurements": {"summary": "This method failed its comparison with measurements on such contacts. Against published hole barriers of 38 contacts on bare or terminated diamond, it was 0.62 eV off (root mean square), and 0.31 eV too high on average. The difference between two contacts or terminations was 0.66 eV off, which ties with the 0.67 eV of predicting none. Compounds and interface energies are unchecked. That comparison came before terminated faces were made to keep their order, and a rerun of most of those cases was no better. The calculated gap is 5.30 eV, against a measured 5.47 (as quoted by Baumann and Nemanich, Journal of Applied Physics 83, 2072, 1998). So these values are this method's, and aren't known to be a real contact's.", "properties": {}}, "notes": ["every interface is clean and at 0 K; the search lets the outer 3 to 4 Å of each crystal mix, which for a reactive metal can take up most or all of the contact, as that may be only 11 Å thick", "the search is short and can miss the lowest arrangement, and the barriers have no image lowering or band bending", "the k-mesh is shifted to leave out the zone's centre, so states at a band's very edge aren't sampled; a negative barrier means that the Fermi level lies in the band, and its size is rough", "VASP supplied the band edges' small steps from the k-mesh to the true extrema, and the spin–orbit shift", "each face has one terminating atom for each of its outer atoms, and the search favoured arrangements that keep that layer on it under the contact"], "caution": "Some of these results are doubtful; see the notes after them.", "electron_barrier_eV": 4.81, "hole_barrier_eV": 0.49, "hse06_band_gap_eV": 5.3, "interface_energy_J_per_m2": 0.13, "interface_energy_with_no_reservoir_J_per_m2": 0.13, "values_are": "means over the cells", "cells_without_a_result": 0, "barrier_standard_error_eV": 0.08, "barrier_standard_error_is": "from the 0.14 eV by which such a contact's cells usually scatter", "chemical_potentials_against_the_elements_eV": {"C": 0.0, "Ni": -0.53, "Si": -0.26}, "cells": [{"contact_face": "(111)", "contact_strains_percent": [-0.8, -0.8], "area_angstrom2": 49.4, "formula": "C180H18Ni20Si40", "electron_barrier_eV": 4.82, "hole_barrier_eV": 0.48, "interface_energy_J_per_m2": 0.13, "rough_electron_barriers_at_the_semiconductors_upper_and_lower_faces_from_the_field_in_its_middle_eV": [4.89, 4.75], "k_mesh": [4, 4, 1], "largest_force_eV_per_angstrom": 0.182, "relaxation_settled": true, "thickest_mixed_layer_angstrom": 0.0, "contact_atoms": 60, "contact_atoms_over_3.6_angstrom_from_the_semiconductors": 60, "structure_from_the_learned_potential": {"lattice_angstrom": [[7.553, 0.0, 0.0], [-3.777, 6.541, 0.0], [-0.205, -3.145, 41.156]], "species": ["Si", "Si", "Si", "Si", "Si", "Si", "Si", "Si", "Ni", "Ni", "Ni", "Ni", "Si", "Si", "Si", "Si", "H", "H", "H", "H", "H", "H", "H", "H", "H", "C", "C", "C", "C", "C", "C", "C", "C", "C", "C", "C", "C", "C", "C", "C", "C", "C", "C", "C", "C", "C", "C", "C", "C", "C", "C", "C", "C", "C", "C", "C", "C", "C", "C", "C", "C", "C", "C", "C", "C", "C", "C", "C", "C", "C", "C", "C", "C", "C", "C", "C", "C", "C", "C", "C", "C", "C", "C", "C", "C", "C", "C", "C", "C", "C", "C", "C", "C", "C", "C", "C", "C", "C", "C", "C", "C", "C", "C", "C", "C", "C", "C", "C", "C", "C", "C", "C", "C", "C", "C", "C", "C", "C", "C", "C", "C", "C", "C", "C", "C", "C", "C", "C", "C", "C", "C", "C", "C", "C", "C", "C", "C", "C", "C", "C", "C", "C", "C", "C", "C", "C", "C", "C", "C", "C", "C", "C", "C", "C", "C", "C", "C", "C", "C", "C", "C", "C", "C", "C", "C", "C", "C", "C", "C", "C", "C", "C", "C", "C", "C", "C", "C", "C", "C", "C", "C", "C", "C", "C", "C", "C", "C", "C", "C", "C", "C", "C", "C", "C", "C", "C", "C", "C", "C", "C", "C", "C", "C", "C", "C", "H", "H", "H", "H", "H", "H", "H", "H", "H", "Si", "Si", "Si", "Si", "Ni", "Ni", "Ni", "Ni", "Si", "Si", "Si", "Si", "Si", "Si", "Si", "Si", "Ni", "Ni", "Ni", "Ni", "Si", "Si", "Si", "Si", "Si", "Si", "Si", "Si", "Ni", "Ni", "Ni", "Ni", "Si", "Si", "Si", "Si", "Si", "Si", "Si", "Si", "Ni", "Ni", "Ni", "Ni"], "cartesian_positions_angstrom": [[1.301, 6.628, -17.701], [3.189, 3.358, -17.701], [-0.588, 3.357, -17.701], [-2.476, 6.628, -17.701], [5.078, 2.263, -16.132], [3.189, 5.534, -16.133], [-0.586, 5.534, -16.133], [1.301, 2.264, -16.132], [1.302, 6.623, -15.415], [3.19, 3.352, -15.415], [-0.587, 3.352, -15.416], [-2.475, 6.623, -15.416], [6.968, 1.174, -14.638], [3.192, 1.174, -14.638], [1.302, 4.447, -14.637], [5.08, 4.446, -14.636], [1.264, 2.177, -11.608], [3.786, 6.54, -11.602], [5.037, -0.001, -11.604], [2.518, 4.362, -11.601], [2.52, 0.001, -11.602], [0.003, 4.363, -11.606], [3.78, 2.175, -11.603], [-1.259, 2.177, -11.603], [-2.512, 4.366, -11.598], [1.262, 2.183, -10.507], [-3.774, 6.539, -10.502], [2.518, 4.358, -10.501], [1.262, 6.543, -10.503], [2.52, 0.001, -10.502], [0.001, 4.36, -10.506], [3.78, 2.18, -10.503], [-2.513, 4.362, -10.499], [-1.26, 2.18, -10.503], [1.26, 0.728, -10.024], [2.522, 2.905, -10.016], [6.298, 0.726, -10.016], [0.001, 2.906, -10.023], [3.779, 0.727, -10.02], [5.037, 2.909, -10.019], [-1.254, 5.088, -10.017], [1.26, 5.088, -10.021], [3.778, 5.085, -10.019], [5.037, 2.909, -8.477], [0.0, 2.911, -8.48], [1.259, 0.732, -8.481], [-1.262, 5.092, -8.472], [2.518, 2.903, -8.472], [6.295, 0.729, -8.471], [3.774, 0.726, -8.477], [3.775, 5.088, -8.474], [1.258, 5.088, -8.476], [2.516, 5.814, -7.962], [-0.0, 5.815, -7.962], [1.26, 3.634, -7.961], [-1.259, 3.635, -7.959], [3.779, 3.632, -7.964], [-2.522, 5.821, -7.962], [0.002, 1.459, -7.961], [5.032, 1.456, -7.964], [2.517, 1.45, -7.958], [2.518, 5.818, -6.421], [3.778, 3.633, -6.422], [0.002, 5.816, -6.419], [-2.515, 5.815, -6.42], [-1.252, 3.635, -6.416], [1.263, 3.634, -6.42], [0.003, 1.455, -6.42], [2.521, 1.455, -6.418], [5.04, 1.457, -6.421], [3.779, 6.542, -5.906], [2.521, 4.363, -5.908], [1.262, 2.181, -5.905], [1.26, 6.545, -5.907], [-1.258, 6.542, -5.906], [0.007, 4.362, -5.905], [-1.255, 2.181, -5.906], [-2.516, 4.36, -5.908], [3.781, 2.181, -5.906], [5.041, -0.001, -4.368], [2.522, 4.359, -4.37], [3.781, 6.542, -4.366], [-1.254, 6.544, -4.366], [0.004, 4.362, -4.368], [-1.252, 2.181, -4.367], [1.263, 2.18, -4.365], [3.78, 2.178, -4.365], [-2.514, 4.361, -4.367], [5.041, 2.907, -3.855], [3.78, 5.086, -3.855], [6.298, 0.728, -3.854], [0.004, 2.911, -3.851], [-1.255, 5.088, -3.855], [1.263, 0.726, -3.85], [2.523, 2.909, -3.851], [1.264, 5.086, -3.856], [3.784, 0.725, -3.853], [5.036, 2.907, -2.313], [3.777, 5.088, -2.313], [6.294, 0.727, -2.313], [0.0, 2.907, -2.313], [-1.259, 5.088, -2.313], [1.259, 0.727, -2.313], [2.518, 2.907, -2.313], [1.259, 5.088, -2.313], [3.777, 0.727, -2.313], [-1.259, 3.634, -1.799], [-2.518, 5.814, -1.799], [0.0, 1.454, -1.799], [1.259, 3.634, -1.799], [0.0, 5.814, -1.799], [2.518, 1.454, -1.799], [3.777, 3.634, -1.799], [2.518, 5.814, -1.799], [5.036, 1.454, -1.799], [-1.259, 3.634, -0.257], [-2.518, 5.814, -0.257], [0.0, 1.454, -0.257], [1.259, 3.634, -0.257], [0.0, 5.814, -0.257], [2.518, 1.454, -0.257], [3.777, 3.634, -0.257], [2.518, 5.814, -0.257], [5.036, 1.454, -0.257], [0.0, 4.361, 0.257], [-1.259, 6.541, 0.257], [1.259, 2.18, 0.257], [2.518, 4.361, 0.257], [1.259, 6.541, 0.257], [3.777, 2.18, 0.257], [5.036, 4.361, 0.257], [0.0, 0.0, 0.257], [-1.259, 2.18, 0.257], [0.0, 4.361, 1.799], [-1.259, 6.541, 1.799], [1.259, 2.18, 1.799], [2.518, 4.361, 1.799], [1.259, 6.541, 1.799], [3.777, 2.18, 1.799], [5.036, 4.361, 1.799], [0.0, 0.0, 1.799], [-1.259, 2.18, 1.799], [1.259, 5.088, 2.313], [3.777, 0.727, 2.313], [2.518, 2.907, 2.313], [3.777, 5.088, 2.313], [6.294, 0.727, 2.313], [5.036, 2.907, 2.313], [-1.259, 5.088, 2.313], [1.259, 0.727, 2.313], [0.0, 2.907, 2.313], [1.263, 5.086, 3.854], [3.779, 0.726, 3.853], [2.522, 2.908, 3.855], [3.778, 5.089, 3.853], [6.297, 0.726, 3.853], [5.038, 2.907, 3.853], [-1.254, 5.086, 3.852], [1.263, 0.723, 3.852], [0.002, 2.904, 3.855], [1.26, 3.631, 4.365], [-1.257, 3.633, 4.364], [3.781, 3.636, 4.365], [2.52, 5.815, 4.367], [0.004, 1.45, 4.367], [5.038, 1.453, 4.364], [2.52, 1.454, 4.364], [0.004, 5.814, 4.365], [-2.513, 5.811, 4.367], [-1.26, 3.632, 5.903], [3.777, 3.629, 5.903], [2.521, 5.811, 5.906], [1.262, 3.632, 5.907], [0.002, 1.451, 5.907], [5.04, 1.45, 5.905], [-2.514, 5.812, 5.908], [0.003, 5.808, 5.904], [2.524, 1.45, 5.904], [2.522, 4.357, 6.422], [-0.0, 4.355, 6.42], [-2.518, 4.357, 6.417], [1.264, 2.176, 6.417], [-1.254, 6.538, 6.421], [0.003, -0.002, 6.422], [3.782, 2.177, 6.421], [-1.257, 2.179, 6.421], [1.262, 6.537, 6.42], [-1.257, 6.536, 7.965], [5.035, 4.359, 7.963], [0.003, 4.355, 7.966], [2.519, 4.355, 7.968], [1.26, 2.177, 7.964], [-3.771, 6.538, 7.967], [3.782, 2.173, 7.966], [-1.253, 2.176, 7.967], [1.262, 6.534, 7.965], [-1.257, 5.081, 8.447], [3.777, 5.085, 8.45], [1.264, 0.725, 8.451], [5.04, 2.904, 8.445], [6.298, 0.721, 8.448], [3.779, 0.72, 8.451], [1.26, 5.081, 8.454], [2.521, 2.9, 8.448], [0.004, 2.903, 8.457], [-1.254, 5.075, 9.547], [3.774, 5.082, 9.549], [5.041, 2.903, 9.544], [1.262, 0.732, 9.55], [6.3, 0.725, 9.547], [3.78, 0.724, 9.55], [2.52, 2.901, 9.549], [1.262, 5.077, 9.555], [0.006, 2.904, 9.558], [2.98, 4.58, 12.569], [1.092, 1.314, 12.57], [-0.792, 4.578, 12.57], [4.869, 1.309, 12.579], [-2.684, 5.672, 13.338], [2.979, 2.402, 13.344], [1.092, 5.67, 13.344], [-0.796, 2.401, 13.345], [2.98, 0.22, 14.064], [4.868, 3.492, 14.064], [6.758, 0.219, 14.064], [1.092, 3.491, 14.067], [-2.684, 5.667, 15.629], [2.981, 2.397, 15.632], [1.092, 5.667, 15.632], [-0.796, 2.396, 15.632], [6.757, 0.216, 16.442], [4.868, 3.488, 16.442], [2.98, 0.217, 16.442], [1.092, 3.487, 16.444], [-0.796, 4.578, 17.21], [1.093, 1.306, 17.21], [2.981, 4.577, 17.21], [4.87, 1.307, 17.209], [6.759, 0.214, 18.759], [4.87, 3.484, 18.759], [2.982, 0.214, 18.759], [1.094, 3.484, 18.76], [4.87, 1.304, 19.544], [2.982, 4.574, 19.545], [1.093, 1.303, 19.545], [-0.795, 4.574, 19.545], [-2.682, 5.665, 20.328], [-0.794, 2.394, 20.328], [1.094, 5.665, 20.328], [2.983, 2.394, 20.328], [4.872, 1.302, 21.878], [2.984, 4.573, 21.878], [1.095, 1.302, 21.878], [-0.793, 4.573, 21.878], [2.983, 2.392, 22.647], [1.094, 5.663, 22.647], [-0.794, 2.392, 22.647], [-2.682, 5.663, 22.648]]}, "structure_relaxed_in_r2scan": {"lattice_angstrom": [[7.553, 0.0, 0.0], [-3.777, 6.541, 0.0], [-0.274, -3.1, 41.169]], "species": ["Si", "Si", "Si", "Si", "Si", "Si", "Si", "Si", "Ni", "Ni", "Ni", "Ni", "Si", "Si", "Si", "Si", "H", "H", "H", "H", "H", "H", "H", "H", "H", "C", "C", "C", "C", "C", "C", "C", "C", "C", "C", "C", "C", "C", "C", "C", "C", "C", "C", "C", "C", "C", "C", "C", "C", "C", "C", "C", "C", "C", "C", "C", "C", "C", "C", "C", "C", "C", "C", "C", "C", "C", "C", "C", "C", "C", "C", "C", "C", "C", "C", "C", "C", "C", "C", "C", "C", "C", "C", "C", "C", "C", "C", "C", "C", "C", "C", "C", "C", "C", "C", "C", "C", "C", "C", "C", "C", "C", "C", "C", "C", "C", "C", "C", "C", "C", "C", "C", "C", "C", "C", "C", "C", "C", "C", "C", "C", "C", "C", "C", "C", "C", "C", "C", "C", "C", "C", "C", "C", "C", "C", "C", "C", "C", "C", "C", "C", "C", "C", "C", "C", "C", "C", "C", "C", "C", "C", "C", "C", "C", "C", "C", "C", "C", "C", "C", "C", "C", "C", "C", "C", "C", "C", "C", "C", "C", "C", "C", "C", "C", "C", "C", "C", "C", "C", "C", "C", "C", "C", "C", "C", "C", "C", "C", "C", "C", "C", "C", "C", "C", "C", "C", "C", "C", "C", "C", "C", "C", "C", "C", "C", "H", "H", "H", "H", "H", "H", "H", "H", "H", "Si", "Si", "Si", "Si", "Ni", "Ni", "Ni", "Ni", "Si", "Si", "Si", "Si", "Si", "Si", "Si", "Si", "Ni", "Ni", "Ni", "Ni", "Si", "Si", "Si", "Si", "Si", "Si", "Si", "Si", "Ni", "Ni", "Ni", "Ni", "Si", "Si", "Si", "Si", "Si", "Si", "Si", "Si", "Ni", "Ni", "Ni", "Ni"], "cartesian_positions_angstrom": [[1.299, 6.626, -17.673], [3.187, 3.355, -17.674], [-0.589, 3.355, -17.674], [-2.478, 6.626, -17.674], [5.069, 2.269, -16.112], [3.18, 5.54, -16.112], [-0.596, 5.54, -16.112], [1.292, 2.27, -16.112], [1.293, 6.63, -15.388], [3.181, 3.36, -15.388], [-0.596, 3.36, -15.389], [-2.484, 6.63, -15.388], [6.97, 1.172, -14.664], [3.193, 1.172, -14.664], [1.305, 4.442, -14.664], [5.082, 4.443, -14.666], [1.256, 2.179, -11.623], [3.777, 6.541, -11.624], [5.033, 0.0, -11.622], [2.514, 4.362, -11.619], [2.514, 0.008, -11.623], [-0.002, 4.362, -11.624], [3.777, 2.182, -11.625], [-1.26, 2.185, -11.618], [-2.522, 4.365, -11.62], [1.257, 2.183, -10.52], [-3.78, 6.542, -10.522], [2.513, 4.361, -10.517], [1.259, 6.541, -10.52], [2.516, 0.005, -10.52], [-0.003, 4.363, -10.521], [3.775, 2.183, -10.522], [-2.52, 4.365, -10.517], [-1.26, 2.183, -10.516], [1.255, 0.729, -10.032], [2.516, 2.908, -10.03], [6.292, 0.729, -10.031], [-0.001, 2.911, -10.032], [3.778, 0.729, -10.03], [5.034, 2.91, -10.028], [-1.259, 5.091, -10.031], [1.255, 5.089, -10.031], [3.772, 5.089, -10.03], [5.031, 2.909, -8.479], [-0.006, 2.908, -8.484], [1.253, 0.731, -8.482], [-1.266, 5.094, -8.484], [2.51, 2.91, -8.483], [6.286, 0.73, -8.485], [3.771, 0.727, -8.481], [3.769, 5.087, -8.482], [1.255, 5.09, -8.483], [2.512, 5.818, -7.969], [-0.005, 5.814, -7.97], [1.252, 3.637, -7.968], [-1.263, 3.641, -7.97], [3.77, 3.633, -7.966], [-2.525, 5.817, -7.97], [-0.008, 1.454, -7.97], [5.029, 1.455, -7.967], [2.514, 1.457, -7.969], [2.513, 5.817, -6.426], [3.772, 3.633, -6.425], [-0.003, 5.816, -6.427], [-2.52, 5.813, -6.428], [-1.26, 3.637, -6.427], [1.257, 3.633, -6.427], [-0.002, 1.454, -6.429], [2.515, 1.456, -6.428], [5.033, 1.454, -6.425], [3.775, 6.541, -5.914], [2.516, 4.362, -5.912], [1.257, 2.179, -5.911], [1.256, 6.543, -5.91], [-1.263, 6.543, -5.914], [0.001, 4.362, -5.909], [-1.26, 2.182, -5.912], [-2.522, 4.359, -5.912], [3.775, 2.18, -5.913], [5.036, -0.003, -4.37], [2.517, 4.359, -4.37], [3.778, 6.543, -4.372], [-1.258, 6.541, -4.372], [0.001, 4.361, -4.368], [-1.257, 2.182, -4.37], [1.259, 2.179, -4.372], [3.777, 2.178, -4.372], [-2.516, 4.361, -4.37], [5.036, 2.906, -3.855], [3.778, 5.087, -3.856], [6.294, 0.728, -3.855], [0.003, 2.907, -3.854], [-1.257, 5.087, -3.855], [1.261, 0.727, -3.853], [2.519, 2.904, -3.854], [1.26, 5.086, -3.853], [3.779, 0.725, -3.855], [5.036, 2.907, -2.313], [3.777, 5.088, -2.313], [6.294, 0.727, -2.313], [0.0, 2.907, -2.313], [-1.259, 5.088, -2.313], [1.259, 0.727, -2.313], [2.518, 2.907, -2.313], [1.259, 5.088, -2.313], [3.777, 0.727, -2.313], [-1.259, 3.634, -1.799], [-2.518, 5.814, -1.799], [0.0, 1.454, -1.799], [1.259, 3.634, -1.799], [0.0, 5.814, -1.799], [2.518, 1.454, -1.799], [3.777, 3.634, -1.799], [2.518, 5.814, -1.799], [5.036, 1.454, -1.799], [-1.259, 3.634, -0.257], [-2.518, 5.814, -0.257], [0.0, 1.454, -0.257], [1.259, 3.634, -0.257], [0.0, 5.814, -0.257], [2.518, 1.454, -0.257], [3.777, 3.634, -0.257], [2.518, 5.814, -0.257], [5.036, 1.454, -0.257], [0.0, 4.361, 0.257], [-1.259, 6.541, 0.257], [1.259, 2.18, 0.257], [2.518, 4.361, 0.257], [1.259, 6.541, 0.257], [3.777, 2.18, 0.257], [5.036, 4.361, 0.257], [0.0, 0.0, 0.257], [-1.259, 2.18, 0.257], [0.0, 4.361, 1.799], [-1.259, 6.541, 1.799], [1.259, 2.18, 1.799], [2.518, 4.361, 1.799], [1.259, 6.541, 1.799], [3.777, 2.18, 1.799], [5.036, 4.361, 1.799], [0.0, 0.0, 1.799], [-1.259, 2.18, 1.799], [1.259, 5.088, 2.313], [3.777, 0.727, 2.313], [2.518, 2.907, 2.313], [3.777, 5.088, 2.313], [6.294, 0.727, 2.313], [5.036, 2.907, 2.313], [-1.259, 5.088, 2.313], [1.259, 0.727, 2.313], [0.0, 2.907, 2.313], [1.26, 5.086, 3.856], [3.778, 0.727, 3.853], [2.519, 2.908, 3.856], [3.778, 5.088, 3.854], [6.294, 0.727, 3.854], [5.035, 2.906, 3.854], [-1.258, 5.087, 3.853], [1.261, 0.722, 3.854], [-0.001, 2.906, 3.855], [1.259, 3.632, 4.372], [-1.259, 3.633, 4.369], [3.779, 3.635, 4.369], [2.52, 5.814, 4.371], [0.003, 1.45, 4.37], [5.036, 1.453, 4.37], [2.519, 1.453, 4.369], [0.0, 5.815, 4.37], [-2.516, 5.811, 4.37], [-1.261, 3.633, 5.911], [3.777, 3.63, 5.911], [2.52, 5.811, 5.913], [1.26, 3.632, 5.913], [0.002, 1.453, 5.913], [5.039, 1.449, 5.911], [-2.516, 5.812, 5.91], [0.003, 5.81, 5.912], [2.522, 1.451, 5.912], [2.52, 4.357, 6.426], [0.0, 4.356, 6.425], [-2.519, 4.359, 6.425], [1.263, 2.178, 6.427], [-1.257, 6.537, 6.425], [0.003, -0.002, 6.425], [3.782, 2.177, 6.425], [-1.258, 2.179, 6.425], [1.262, 6.538, 6.426], [-1.256, 6.539, 7.973], [5.034, 4.361, 7.972], [0.0, 4.358, 7.973], [2.518, 4.358, 7.975], [1.262, 2.179, 7.975], [-3.772, 6.541, 7.974], [3.781, 2.177, 7.974], [-1.254, 2.179, 7.974], [1.262, 6.538, 7.973], [-1.258, 5.086, 8.46], [3.776, 5.087, 8.463], [1.264, 0.726, 8.462], [5.039, 2.907, 8.46], [6.298, 0.724, 8.46], [3.779, 0.723, 8.46], [1.259, 5.085, 8.463], [2.522, 2.904, 8.462], [0.004, 2.906, 8.465], [-1.259, 5.088, 9.562], [3.777, 5.089, 9.565], [5.038, 2.905, 9.563], [1.263, 0.725, 9.565], [6.298, 0.725, 9.563], [3.778, 0.724, 9.563], [2.52, 2.905, 9.565], [1.259, 5.081, 9.565], [0.006, 2.906, 9.567], [3.006, 4.563, 12.595], [1.117, 1.292, 12.596], [-0.771, 4.563, 12.596], [4.894, 1.293, 12.594], [-2.647, 5.646, 13.319], [3.018, 2.375, 13.318], [1.13, 5.646, 13.318], [-0.758, 2.376, 13.319], [3.019, 0.195, 14.042], [4.907, 3.465, 14.042], [6.795, 0.195, 14.042], [1.131, 3.466, 14.042], [-2.649, 5.648, 15.603], [3.016, 2.377, 15.603], [1.127, 5.648, 15.603], [-0.761, 2.377, 15.603], [6.785, 0.2, 16.408], [4.897, 3.471, 16.409], [3.009, 0.2, 16.408], [1.12, 3.471, 16.408], [-0.774, 4.565, 17.214], [1.114, 1.294, 17.214], [3.003, 4.565, 17.214], [4.891, 1.294, 17.214], [6.754, 0.218, 18.744], [4.866, 3.489, 18.744], [2.978, 0.218, 18.744], [1.09, 3.488, 18.744], [4.854, 1.315, 19.549], [2.966, 4.586, 19.549], [1.078, 1.315, 19.549], [-0.811, 4.586, 19.549], [-2.711, 5.683, 20.354], [-0.823, 2.412, 20.354], [1.065, 5.683, 20.354], [2.954, 2.412, 20.354], [4.816, 1.337, 21.885], [2.927, 4.608, 21.885], [1.039, 1.337, 21.885], [-0.849, 4.608, 21.885], [2.921, 2.431, 22.69], [1.033, 5.701, 22.69], [-0.855, 2.431, 22.69], [-2.744, 5.702, 22.69]]}}, {"contact_face": "(111)", "contact_strains_percent": [1.0, 1.0], "area_angstrom2": 38.4, "formula": "C154H14Ni15Si30", "electron_barrier_eV": 4.79, "hole_barrier_eV": 0.51, "interface_energy_J_per_m2": 0.13, "k_mesh": [6, 6, 1], "largest_force_eV_per_angstrom": 0.136, "relaxation_settled": true, "thickest_mixed_layer_angstrom": 0.0, "contact_atoms": 45, "contact_atoms_over_3.6_angstrom_from_the_semiconductors": 45, "structure_from_the_learned_potential": {"lattice_angstrom": [[-1.259, 6.541, 0.0], [-5.035, -4.361, 0.0], [0.633, 2.501, 42.894]], "species": ["Si", "Si", "Si", "Si", "Si", "Si", "Ni", "Ni", "Ni", "Si", "Si", "Si", "H", "H", "H", "H", "H", "H", "H", "C", "C", "C", "C", "C", "C", "C", "C", "C", "C", "C", "C", "C", "C", "C", "C", "C", "C", "C", "C", "C", "C", "C", "C", "C", "C", "C", "C", "C", "C", "C", "C", "C", "C", "C", "C", "C", "C", "C", "C", "C", "C", "C", "C", "C", "C", "C", "C", "C", "C", "C", "C", "C", "C", "C", "C", "C", "C", "C", "C", "C", "C", "C", "C", "C", "C", "C", "C", "C", "C", "C", "C", "C", "C", "C", "C", "C", "C", "C", "C", "C", "C", "C", "C", "C", "C", "C", "C", "C", "C", "C", "C", "C", "C", "C", "C", "C", "C", "C", "C", "C", "C", "C", "C", "C", "C", "C", "C", "C", "C", "C", "C", "C", "C", "C", "C", "C", "C", "C", "C", "C", "C", "C", "C", "C", "C", "C", "C", "C", "C", "C", "C", "C", "C", "C", "C", "C", "C", "C", "C", "C", "C", "C", "C", "C", "C", "C", "C", "C", "C", "C", "C", "C", "C", "H", "H", "H", "H", "H", "H", "H", "Si", "Si", "Si", "Ni", "Ni", "Ni", "Si", "Si", "Si", "Si", "Si", "Si", "Ni", "Ni", "Ni", "Si", "Si", "Si", "Si", "Si", "Si", "Ni", "Ni", "Ni", "Si", "Si", "Si", "Si", "Si", "Si", "Ni", "Ni", "Ni"], "cartesian_positions_angstrom": [[-1.422, 2.561, -17.608], [-5.198, 1.834, -17.608], [-2.68, -1.073, -17.606], [-1.004, 0.383, -16.01], [-3.52, 3.292, -16.008], [-4.779, -0.344, -16.01], [-1.422, 2.564, -15.328], [-5.198, 1.837, -15.327], [-2.681, -1.071, -15.324], [-4.363, -2.525, -14.577], [-3.1, 1.113, -14.58], [-1.838, 4.747, -14.576], [-5.027, 0.001, -11.603], [-1.252, 2.175, -11.606], [-5.03, -4.36, -11.601], [-2.526, 0.006, -11.608], [-3.769, 2.187, -11.607], [-2.516, 4.367, -11.598], [-3.774, -2.185, -11.603], [-5.032, 0.003, -10.503], [-1.257, 2.182, -10.505], [-2.517, 0.0, -10.508], [0.002, 0.002, -10.5], [-2.514, 4.362, -10.498], [-3.775, 2.181, -10.507], [-3.777, -2.18, -10.503], [-1.26, 0.727, -10.018], [-5.034, -1.451, -10.018], [-1.256, 5.09, -10.015], [-3.773, 0.729, -10.018], [-2.517, -1.453, -10.018], [-5.032, 2.908, -10.017], [-2.518, 2.906, -10.018], [-1.258, 5.089, -8.473], [-1.259, 0.73, -8.474], [-5.034, -1.452, -8.474], [-5.036, 2.908, -8.473], [-3.774, 0.728, -8.474], [-2.517, -1.453, -8.474], [-2.518, 2.911, -8.473], [-1.258, 3.635, -7.958], [-3.778, 3.635, -7.958], [-2.517, 1.458, -7.96], [-5.034, 1.454, -7.959], [-1.258, -0.724, -7.96], [-3.774, -0.726, -7.96], [-5.035, -2.906, -7.96], [-1.259, 3.635, -6.417], [-3.774, 3.634, -6.417], [-5.034, 1.453, -6.417], [-2.517, 1.455, -6.418], [-1.257, -0.726, -6.417], [-3.775, -0.724, -6.418], [-5.035, -2.908, -6.419], [-5.035, -0.001, -5.906], [-2.516, 0.001, -5.906], [-3.777, 2.18, -5.905], [-3.776, -2.178, -5.908], [-2.517, 4.362, -5.903], [-1.257, 6.541, -5.906], [-1.257, 2.181, -5.906], [-5.034, -0.002, -4.368], [-2.518, -0.004, -4.367], [-3.777, -2.181, -4.368], [-3.776, 2.179, -4.366], [-2.517, 4.357, -4.364], [-1.257, 2.177, -4.367], [0.002, -0.002, -4.369], [-5.036, -1.455, -3.854], [-1.258, 5.086, -3.856], [-3.775, 0.724, -3.853], [-5.036, 2.907, -3.854], [-1.258, 0.722, -3.854], [-2.516, 2.903, -3.853], [-2.517, -1.458, -3.854], [-5.036, -1.454, -2.313], [-1.259, 5.088, -2.313], [-3.777, 0.727, -2.313], [-5.036, 2.907, -2.313], [-1.259, 0.727, -2.313], [-2.518, 2.907, -2.313], [-2.518, -1.454, -2.313], [-3.777, -0.727, -1.799], [-5.036, 1.454, -1.799], [-2.518, 1.454, -1.799], [-3.777, 3.634, -1.799], [-5.036, -2.907, -1.799], [-1.259, 3.634, -1.799], [-1.259, -0.727, -1.799], [-3.777, -0.727, -0.257], [-5.036, 1.454, -0.257], [-2.518, 1.454, -0.257], [-3.777, 3.634, -0.257], [-5.036, -2.907, -0.257], [-1.259, 3.634, -0.257], [-1.259, -0.727, -0.257], [-2.518, 0.0, 0.257], [-3.777, 2.18, 0.257], [-1.259, 2.18, 0.257], [-2.518, 4.361, 0.257], [-3.777, -2.18, 0.257], [-5.036, 0.0, 0.257], [-1.259, 6.541, 0.257], [-2.518, 0.0, 1.799], [-3.777, 2.18, 1.799], [-1.259, 2.18, 1.799], [-2.518, 4.361, 1.799], [-3.777, -2.18, 1.799], [-5.036, 0.0, 1.799], [-1.259, 6.541, 1.799], [-1.259, 0.727, 2.313], [-2.518, 2.907, 2.313], [-5.036, -1.454, 2.313], [-1.259, 5.088, 2.313], [-2.518, -1.454, 2.313], [-3.777, 0.727, 2.313], [-5.036, 2.907, 2.313], [-1.258, 0.725, 3.854], [-2.519, 2.904, 3.854], [-5.035, -1.456, 3.854], [-1.26, 5.083, 3.854], [-2.518, -1.456, 3.854], [-3.775, 0.726, 3.854], [-5.037, 2.903, 3.853], [-2.516, 1.452, 4.368], [-1.259, 3.63, 4.369], [-5.036, 1.449, 4.366], [-5.035, -2.909, 4.369], [-3.776, -0.728, 4.369], [-1.259, -0.73, 4.366], [-3.778, 3.632, 4.366], [-2.52, 1.45, 5.907], [-5.037, 1.452, 5.906], [-1.261, 3.631, 5.908], [-3.78, -0.729, 5.908], [-5.039, -2.909, 5.908], [-1.26, -0.728, 5.906], [-3.776, 3.631, 5.906], [-3.778, -2.184, 6.416], [-5.037, -0.002, 6.42], [-1.262, 2.178, 6.423], [-2.52, -0.005, 6.421], [-2.518, 4.359, 6.419], [-6.296, 2.179, 6.418], [-3.778, 2.178, 6.42], [-5.037, -0.0, 7.962], [-2.518, -0.004, 7.963], [-3.781, -2.18, 7.959], [-1.261, 2.181, 7.965], [-3.78, 2.179, 7.96], [-2.521, 4.36, 7.96], [-5.037, -4.362, 7.961], [-2.521, -1.457, 8.478], [-5.038, -1.453, 8.478], [-2.523, 2.905, 8.476], [-3.776, 0.726, 8.474], [-5.036, 2.908, 8.475], [-1.261, 5.086, 8.478], [-1.261, 0.726, 8.476], [-5.036, 2.909, 10.018], [-3.774, 0.728, 10.018], [-2.52, 2.912, 10.02], [-5.035, -1.45, 10.021], [-2.518, -1.451, 10.022], [-1.259, 5.09, 10.02], [-1.258, 0.731, 10.02], [-3.777, -0.724, 10.505], [-5.034, 1.455, 10.504], [-1.26, 3.636, 10.504], [-3.779, 3.637, 10.504], [-5.034, -2.905, 10.505], [-2.517, 1.458, 10.505], [-1.259, -0.724, 10.508], [-3.777, -0.722, 11.604], [-5.03, 1.456, 11.605], [-1.262, 3.634, 11.604], [-3.776, 3.633, 11.604], [-5.03, -2.907, 11.605], [-2.523, 1.461, 11.606], [-1.262, -0.72, 11.61], [-4.992, -3.655, 14.569], [-3.733, -0.014, 14.569], [-2.475, 3.618, 14.571], [-5.412, -1.472, 15.307], [-4.154, 2.163, 15.31], [-1.636, -0.745, 15.312], [-3.315, -2.199, 16.0], [-2.055, 1.435, 16.001], [-5.832, 0.707, 16.002], [-5.409, -1.474, 17.594], [-4.15, 2.16, 17.595], [-1.633, -0.747, 17.596], [-2.053, 1.433, 18.374], [-5.829, 0.705, 18.374], [-3.312, -2.202, 18.374], [-3.73, -0.022, 19.113], [-2.472, 3.612, 19.113], [-4.99, -3.656, 19.113], [-2.05, 1.431, 20.688], [-5.827, 0.704, 20.688], [-3.309, -2.203, 20.688], [-3.729, -0.024, 21.443], [-2.47, 3.61, 21.443], [-4.988, -3.658, 21.443], [-5.407, -1.478, 22.194], [-4.148, 2.156, 22.194], [-1.63, -0.751, 22.194], [-3.727, -0.024, 23.771], [-2.468, 3.611, 23.771], [-4.986, -3.658, 23.771], [-5.406, -1.479, 24.512], [-4.146, 2.156, 24.511], [-1.629, -0.751, 24.512]]}, "structure_relaxed_in_r2scan": {"lattice_angstrom": [[-1.259, 6.541, 0.0], [-5.035, -4.361, 0.0], [0.508, 2.546, 42.936]], "species": ["Si", "Si", "Si", "Si", "Si", "Si", "Ni", "Ni", "Ni", "Si", "Si", "Si", "H", "H", "H", "H", "H", "H", "H", "C", "C", "C", "C", "C", "C", "C", "C", "C", "C", "C", "C", "C", "C", "C", "C", "C", "C", "C", "C", "C", "C", "C", "C", "C", "C", "C", "C", "C", "C", "C", "C", "C", "C", "C", "C", "C", "C", "C", "C", "C", "C", "C", "C", "C", "C", "C", "C", "C", "C", "C", "C", "C", "C", "C", "C", "C", "C", "C", "C", "C", "C", "C", "C", "C", "C", "C", "C", "C", "C", "C", "C", "C", "C", "C", "C", "C", "C", "C", "C", "C", "C", "C", "C", "C", "C", "C", "C", "C", "C", "C", "C", "C", "C", "C", "C", "C", "C", "C", "C", "C", "C", "C", "C", "C", "C", "C", "C", "C", "C", "C", "C", "C", "C", "C", "C", "C", "C", "C", "C", "C", "C", "C", "C", "C", "C", "C", "C", "C", "C", "C", "C", "C", "C", "C", "C", "C", "C", "C", "C", "C", "C", "C", "C", "C", "C", "C", "C", "C", "C", "C", "C", "C", "C", "H", "H", "H", "H", "H", "H", "H", "Si", "Si", "Si", "Ni", "Ni", "Ni", "Si", "Si", "Si", "Si", "Si", "Si", "Ni", "Ni", "Ni", "Si", "Si", "Si", "Si", "Si", "Si", "Ni", "Ni", "Ni", "Si", "Si", "Si", "Si", "Si", "Si", "Ni", "Ni", "Ni"], "cartesian_positions_angstrom": [[-1.368, 2.542, -17.622], [-5.145, 1.815, -17.623], [-2.627, -1.092, -17.623], [-1.036, 0.392, -16.022], [-3.554, 3.299, -16.022], [-4.812, -0.335, -16.022], [-1.461, 2.574, -15.339], [-5.238, 1.848, -15.34], [-2.72, -1.06, -15.34], [-4.395, -2.514, -14.658], [-3.137, 1.12, -14.658], [-1.878, 4.754, -14.658], [-5.043, 0.002, -11.614], [-1.262, 2.182, -11.615], [-5.04, -4.36, -11.614], [-2.521, -0.0, -11.611], [-3.784, 2.175, -11.615], [-2.518, 4.361, -11.611], [-3.783, -2.184, -11.614], [-5.042, -0.0, -10.511], [-1.263, 2.18, -10.513], [-2.525, -0.001, -10.509], [-0.006, 0.0, -10.512], [-2.522, 4.36, -10.508], [-3.782, 2.18, -10.512], [-3.781, -2.184, -10.511], [-1.266, 0.726, -10.024], [-5.039, -1.455, -10.026], [-1.264, 5.088, -10.024], [-3.783, 0.727, -10.024], [-2.523, -1.456, -10.023], [-5.04, 2.905, -10.023], [-2.522, 2.905, -10.024], [-1.263, 5.089, -8.476], [-1.264, 0.729, -8.477], [-5.038, -1.451, -8.478], [-5.041, 2.91, -8.476], [-3.782, 0.728, -8.476], [-2.52, -1.452, -8.477], [-2.521, 2.911, -8.478], [-1.262, 3.636, -7.963], [-3.781, 3.636, -7.966], [-2.523, 1.457, -7.966], [-5.04, 1.456, -7.965], [-1.262, -0.725, -7.964], [-3.778, -0.727, -7.965], [-5.041, -2.904, -7.964], [-1.262, 3.634, -6.42], [-3.78, 3.632, -6.422], [-5.039, 1.452, -6.421], [-2.522, 1.453, -6.423], [-1.262, -0.727, -6.42], [-3.779, -0.726, -6.422], [-5.041, -2.909, -6.421], [-5.038, -0.001, -5.909], [-2.521, 0.0, -5.907], [-3.781, 2.179, -5.908], [-3.781, -2.181, -5.909], [-2.522, 4.361, -5.908], [-1.261, 6.54, -5.909], [-1.264, 2.18, -5.909], [-5.037, -0.0, -4.369], [-2.519, -0.002, -4.367], [-3.777, -2.181, -4.368], [-3.776, 2.18, -4.368], [-2.519, 4.361, -4.368], [-1.26, 2.182, -4.369], [-0.003, -0.0, -4.37], [-5.036, -1.454, -3.856], [-1.26, 5.088, -3.856], [-3.778, 0.726, -3.856], [-5.037, 2.906, -3.857], [-1.261, 0.728, -3.856], [-2.518, 2.908, -3.854], [-2.518, -1.454, -3.854], [-5.036, -1.454, -2.313], [-1.259, 5.088, -2.313], [-3.777, 0.727, -2.313], [-5.036, 2.907, -2.313], [-1.259, 0.727, -2.313], [-2.518, 2.907, -2.313], [-2.518, -1.454, -2.313], [-3.777, -0.727, -1.799], [-5.036, 1.454, -1.799], [-2.518, 1.454, -1.799], [-3.777, 3.634, -1.799], [-5.036, -2.907, -1.799], [-1.259, 3.634, -1.799], [-1.259, -0.727, -1.799], [-3.777, -0.727, -0.257], [-5.036, 1.454, -0.257], [-2.518, 1.454, -0.257], [-3.777, 3.634, -0.257], [-5.036, -2.907, -0.257], [-1.259, 3.634, -0.257], [-1.259, -0.727, -0.257], [-2.518, 0.0, 0.257], [-3.777, 2.18, 0.257], [-1.259, 2.18, 0.257], [-2.518, 4.361, 0.257], [-3.777, -2.18, 0.257], [-5.036, 0.0, 0.257], [-1.259, 6.541, 0.257], [-2.518, 0.0, 1.799], [-3.777, 2.18, 1.799], [-1.259, 2.18, 1.799], [-2.518, 4.361, 1.799], [-3.777, -2.18, 1.799], [-5.036, 0.0, 1.799], [-1.259, 6.541, 1.799], [-1.259, 0.727, 2.313], [-2.518, 2.907, 2.313], [-5.036, -1.454, 2.313], [-1.259, 5.088, 2.313], [-2.518, -1.454, 2.313], [-3.777, 0.727, 2.313], [-5.036, 2.907, 2.313], [-1.258, 0.727, 3.855], [-2.517, 2.905, 3.855], [-5.034, -1.454, 3.854], [-1.257, 5.086, 3.855], [-2.518, -1.456, 3.856], [-3.774, 0.725, 3.855], [-5.033, 2.907, 3.855], [-2.516, 1.453, 4.37], [-1.258, 3.632, 4.368], [-5.033, 1.452, 4.366], [-5.034, -2.907, 4.368], [-3.776, -0.728, 4.37], [-1.258, -0.728, 4.367], [-3.774, 3.632, 4.37], [-2.515, 1.451, 5.91], [-5.032, 1.451, 5.907], [-1.256, 3.631, 5.909], [-3.775, -0.728, 5.909], [-5.033, -2.912, 5.908], [-1.258, -0.732, 5.909], [-3.774, 3.631, 5.91], [-3.775, -2.182, 6.421], [-5.034, -0.002, 6.423], [-1.256, 2.178, 6.424], [-2.516, -0.003, 6.422], [-2.515, 4.356, 6.424], [-6.293, 2.176, 6.42], [-3.775, 2.177, 6.421], [-5.034, -0.001, 7.967], [-2.513, -0.002, 7.965], [-3.777, -2.182, 7.965], [-1.256, 2.179, 7.968], [-3.774, 2.178, 7.963], [-2.515, 4.359, 7.967], [-5.033, -4.365, 7.964], [-2.517, -1.457, 8.476], [-5.034, -1.454, 8.479], [-2.516, 2.904, 8.48], [-3.773, 0.725, 8.476], [-5.032, 2.905, 8.475], [-1.256, 5.086, 8.48], [-1.255, 0.724, 8.478], [-5.031, 2.905, 10.022], [-3.771, 0.724, 10.024], [-2.514, 2.904, 10.028], [-5.032, -1.455, 10.024], [-2.515, -1.458, 10.023], [-1.254, 5.083, 10.027], [-1.254, 0.726, 10.025], [-3.772, -0.729, 10.51], [-5.03, 1.451, 10.511], [-1.255, 3.63, 10.515], [-3.773, 3.631, 10.512], [-5.029, -2.909, 10.51], [-2.513, 1.45, 10.516], [-1.255, -0.73, 10.509], [-3.77, -0.727, 11.612], [-5.028, 1.451, 11.613], [-1.257, 3.631, 11.618], [-3.77, 3.628, 11.614], [-5.029, -2.91, 11.612], [-2.516, 1.452, 11.619], [-1.254, -0.729, 11.611], [-4.909, -3.681, 14.625], [-3.651, -0.047, 14.626], [-2.392, 3.586, 14.626], [-5.326, -1.502, 15.307], [-4.067, 2.132, 15.306], [-1.549, -0.775, 15.306], [-3.232, -2.227, 15.989], [-1.973, 1.407, 15.99], [-5.75, 0.68, 15.99], [-5.405, -1.476, 17.59], [-4.146, 2.158, 17.59], [-1.628, -0.749, 17.589], [-2.047, 1.431, 18.349], [-5.824, 0.705, 18.349], [-3.306, -2.203, 18.349], [-3.722, -0.024, 19.13], [-2.463, 3.61, 19.13], [-4.981, -3.658, 19.13], [-2.079, 1.441, 20.674], [-5.856, 0.715, 20.674], [-3.338, -2.193, 20.674], [-3.756, -0.013, 21.451], [-2.498, 3.621, 21.451], [-5.015, -3.647, 21.452], [-5.435, -1.466, 22.229], [-4.176, 2.168, 22.229], [-1.658, -0.74, 22.229], [-3.798, 0.001, 23.773], [-2.54, 3.635, 23.773], [-5.057, -3.633, 23.773], [-5.474, -1.454, 24.554], [-4.215, 2.18, 24.554], [-1.697, -0.727, 24.554]]}}, {"contact_face": "(111)", "contact_strains_percent": [1.0, 1.0], "area_angstrom2": 38.4, "formula": "C140H14Ni15Si30", "electron_barrier_eV": 4.81, "hole_barrier_eV": 0.48, "interface_energy_J_per_m2": 0.13, "rough_electron_barriers_at_the_semiconductors_upper_and_lower_faces_from_the_field_in_its_middle_eV": [4.89, 4.74], "k_mesh": [6, 6, 1], "largest_force_eV_per_angstrom": 0.216, "relaxation_settled": true, "thickest_mixed_layer_angstrom": 0.0, "contact_atoms": 45, "contact_atoms_over_3.6_angstrom_from_the_semiconductors": 45, "structure_from_the_learned_potential": {"lattice_angstrom": [[-1.259, 6.541, 0.0], [-5.035, -4.361, 0.0], [0.011, -1.435, 40.849]], "species": ["Si", "Si", "Si", "Si", "Si", "Si", "Ni", "Ni", "Ni", "Si", "Si", "Si", "H", "H", "H", "H", "H", "H", "H", "C", "C", "C", "C", "C", "C", "C", "C", "C", "C", "C", "C", "C", "C", "C", "C", "C", "C", "C", "C", "C", "C", "C", "C", "C", "C", "C", "C", "C", "C", "C", "C", "C", "C", "C", "C", "C", "C", "C", "C", "C", "C", "C", "C", "C", "C", "C", "C", "C", "C", "C", "C", "C", "C", "C", "C", "C", "C", "C", "C", "C", "C", "C", "C", "C", "C", "C", "C", "C", "C", "C", "C", "C", "C", "C", "C", "C", "C", "C", "C", "C", "C", "C", "C", "C", "C", "C", "C", "C", "C", "C", "C", "C", "C", "C", "C", "C", "C", "C", "C", "C", "C", "C", "C", "C", "C", "C", "C", "C", "C", "C", "C", "C", "C", "C", "C", "C", "C", "C", "C", "C", "C", "C", "C", "C", "C", "C", "C", "C", "C", "C", "C", "C", "C", "C", "C", "C", "C", "C", "C", "H", "H", "H", "H", "H", "H", "H", "Si", "Si", "Si", "Ni", "Ni", "Ni", "Si", "Si", "Si", "Si", "Si", "Si", "Ni", "Ni", "Ni", "Si", "Si", "Si", "Si", "Si", "Si", "Ni", "Ni", "Ni", "Si", "Si", "Si", "Si", "Si", "Si", "Ni", "Ni", "Ni"], "cartesian_positions_angstrom": [[-2.296, 4.732, -17.62], [-3.554, 1.097, -17.619], [-4.814, -2.537, -17.617], [-3.974, 3.276, -16.023], [-5.232, -0.359, -16.023], [-1.455, 0.369, -16.021], [-2.295, 4.729, -15.34], [-3.553, 1.095, -15.339], [-4.813, -2.539, -15.335], [-3.131, -1.083, -14.592], [-1.878, 2.553, -14.589], [-5.647, 1.822, -14.589], [-5.028, 0.001, -11.606], [-2.512, 4.359, -11.606], [-2.506, -0.008, -11.605], [-3.76, -2.18, -11.605], [-3.762, 2.167, -11.606], [0.007, -0.002, -11.599], [-1.249, 2.171, -11.602], [-5.029, -0.004, -10.505], [-2.51, 4.355, -10.504], [-2.508, -0.005, -10.506], [-3.769, -2.187, -10.504], [0.008, -0.003, -10.5], [-3.769, 2.175, -10.505], [-1.25, 2.176, -10.502], [-1.25, 0.723, -10.018], [-1.251, 5.084, -10.018], [-3.768, 0.72, -10.019], [-2.51, -1.46, -10.019], [-5.026, -1.457, -10.018], [-5.026, 2.902, -10.016], [-2.51, 2.901, -10.018], [-1.252, 5.083, -8.473], [-1.248, 0.721, -8.471], [-5.026, -1.456, -8.474], [-3.767, 0.724, -8.474], [-2.507, -1.459, -8.471], [-5.027, 2.902, -8.474], [-2.508, 2.902, -8.474], [-3.768, 3.626, -7.959], [-2.508, 1.45, -7.959], [-1.25, 3.63, -7.961], [-1.249, -0.733, -7.955], [-3.768, -0.731, -7.96], [-5.027, 1.449, -7.963], [-5.024, -2.91, -7.959], [-3.772, 3.633, -6.418], [-1.254, 3.632, -6.42], [-2.509, 1.449, -6.42], [-5.032, 1.452, -6.423], [-1.255, -0.731, -6.418], [-3.77, -0.727, -6.421], [-5.033, -2.908, -6.419], [-5.029, -0.002, -5.906], [-2.512, -0.004, -5.909], [-3.768, 2.175, -5.906], [-3.773, -2.18, -5.908], [-2.511, 4.358, -5.904], [0.003, -0.002, -5.906], [-1.254, 2.179, -5.906], [-5.031, 0.004, -4.364], [-3.775, -2.179, -4.366], [-3.771, 2.185, -4.362], [-2.512, 4.362, -4.364], [-2.513, 0.0, -4.371], [0.004, 0.002, -4.363], [-1.254, 2.183, -4.366], [-5.032, -1.45, -3.851], [-1.254, 5.088, -3.85], [-3.768, 0.728, -3.852], [-5.031, 2.909, -3.849], [-1.258, 0.729, -3.852], [-2.51, 2.909, -3.849], [-2.514, -1.453, -3.853], [-5.036, -1.454, -2.313], [-1.259, 5.088, -2.313], [-3.777, 0.727, -2.313], [-5.036, 2.907, -2.313], [-1.259, 0.727, -2.313], [-2.518, 2.907, -2.313], [-2.518, -1.454, -2.313], [-3.777, -0.727, -1.799], [-5.036, 1.454, -1.799], [-2.518, 1.454, -1.799], [-3.777, 3.634, -1.799], [-5.036, -2.907, -1.799], [-1.259, 3.634, -1.799], [-1.259, -0.727, -1.799], [-3.777, -0.727, -0.257], [-5.036, 1.454, -0.257], [-2.518, 1.454, -0.257], [-3.777, 3.634, -0.257], [-5.036, -2.907, -0.257], [-1.259, 3.634, -0.257], [-1.259, -0.727, -0.257], [-2.518, 0.0, 0.257], [-3.777, 2.18, 0.257], [-1.259, 2.18, 0.257], [-2.518, 4.361, 0.257], [-3.777, -2.18, 0.257], [-5.036, 0.0, 0.257], [-1.259, 6.541, 0.257], [-2.518, 0.0, 1.799], [-3.777, 2.18, 1.799], [-1.259, 2.18, 1.799], [-2.518, 4.361, 1.799], [-3.777, -2.18, 1.799], [-5.036, 0.0, 1.799], [-1.259, 6.541, 1.799], [-1.259, 0.727, 2.313], [-2.518, 2.907, 2.313], [-5.036, -1.454, 2.313], [-1.259, 5.088, 2.313], [-2.518, -1.454, 2.313], [-3.777, 0.727, 2.313], [-5.036, 2.907, 2.313], [-1.255, 0.733, 3.853], [-2.513, 2.912, 3.85], [-5.029, -1.454, 3.852], [-1.257, 5.085, 3.849], [-2.513, -1.449, 3.85], [-3.774, 0.729, 3.851], [-5.032, 2.908, 3.853], [-2.517, 1.458, 4.364], [-1.254, -0.723, 4.364], [-5.035, 1.453, 4.363], [-3.773, 3.637, 4.362], [-1.253, 3.633, 4.365], [-3.771, -0.724, 4.364], [-5.03, -2.906, 4.366], [-2.519, 1.455, 5.907], [-5.038, 1.455, 5.906], [-3.777, 3.636, 5.905], [-1.257, -0.722, 5.905], [-1.258, 3.636, 5.908], [-3.775, -0.727, 5.906], [-5.033, -2.905, 5.906], [-5.033, 0.001, 6.422], [-0.0, 0.003, 6.425], [-3.775, -2.18, 6.423], [-2.519, 4.366, 6.418], [-1.259, 2.18, 6.417], [-3.778, 2.182, 6.416], [-2.516, 0.003, 6.42], [-5.034, -4.356, 7.968], [-5.034, 0.0, 7.964], [-3.775, -2.179, 7.964], [-2.516, 4.365, 7.962], [-3.775, 2.184, 7.96], [-1.259, 2.183, 7.96], [-2.513, 0.001, 7.962], [-1.257, 5.091, 8.454], [-3.772, 0.729, 8.442], [-1.259, 0.731, 8.447], [-2.517, -1.452, 8.445], [-2.517, 2.91, 8.444], [-5.035, -1.455, 8.452], [-5.032, 2.91, 8.448], [-1.256, 5.092, 9.554], [-1.259, 0.733, 9.546], [-3.768, 0.728, 9.542], [-2.516, -1.457, 9.545], [-2.522, 2.91, 9.545], [-5.035, -1.456, 9.553], [-5.028, 2.901, 9.548], [-5.641, 0.395, 12.514], [-1.871, 1.126, 12.514], [-3.129, -2.51, 12.518], [-1.45, -1.055, 13.253], [-3.969, 1.852, 13.256], [-5.228, -1.782, 13.26], [-4.808, -3.964, 13.946], [-2.29, 3.306, 13.947], [-3.548, -0.33, 13.948], [-1.449, -1.062, 15.538], [-3.967, 1.846, 15.54], [-5.225, -1.788, 15.542], [-4.806, -3.968, 16.318], [-2.289, 3.301, 16.318], [-3.547, -0.333, 16.318], [-1.868, 1.12, 17.056], [-3.127, -2.514, 17.056], [-5.644, 0.392, 17.056], [-4.804, -3.971, 18.631], [-2.286, 3.297, 18.631], [-3.545, -0.337, 18.631], [-1.867, 1.118, 19.387], [-3.126, -2.517, 19.387], [-5.644, 0.39, 19.387], [-3.965, 1.844, 20.141], [-5.223, -1.79, 20.141], [-1.447, -1.064, 20.141], [-1.866, 1.116, 21.716], [-3.124, -2.518, 21.717], [-5.642, 0.389, 21.716], [-3.965, 1.842, 22.456], [-5.223, -1.792, 22.456], [-1.446, -1.064, 22.456]]}, "structure_relaxed_in_r2scan": {"lattice_angstrom": [[-1.259, 6.541, 0.0], [-5.035, -4.361, 0.0], [0.152, -1.481, 40.894]], "species": ["Si", "Si", "Si", "Si", "Si", "Si", "Ni", "Ni", "Ni", "Si", "Si", "Si", "H", "H", "H", "H", "H", "H", "H", "C", "C", "C", "C", "C", "C", "C", "C", "C", "C", "C", "C", "C", "C", "C", "C", "C", "C", "C", "C", "C", "C", "C", "C", "C", "C", "C", "C", "C", "C", "C", "C", "C", "C", "C", "C", "C", "C", "C", "C", "C", "C", "C", "C", "C", "C", "C", "C", "C", "C", "C", "C", "C", "C", "C", "C", "C", "C", "C", "C", "C", "C", "C", "C", "C", "C", "C", "C", "C", "C", "C", "C", "C", "C", "C", "C", "C", "C", "C", "C", "C", "C", "C", "C", "C", "C", "C", "C", "C", "C", "C", "C", "C", "C", "C", "C", "C", "C", "C", "C", "C", "C", "C", "C", "C", "C", "C", "C", "C", "C", "C", "C", "C", "C", "C", "C", "C", "C", "C", "C", "C", "C", "C", "C", "C", "C", "C", "C", "C", "C", "C", "C", "C", "C", "C", "C", "C", "C", "C", "C", "H", "H", "H", "H", "H", "H", "H", "Si", "Si", "Si", "Ni", "Ni", "Ni", "Si", "Si", "Si", "Si", "Si", "Si", "Ni", "Ni", "Ni", "Si", "Si", "Si", "Si", "Si", "Si", "Ni", "Ni", "Ni", "Si", "Si", "Si", "Si", "Si", "Si", "Ni", "Ni", "Ni"], "cartesian_positions_angstrom": [[-2.355, 4.75, -17.635], [-3.614, 1.116, -17.635], [-4.873, -2.518, -17.635], [-3.946, 3.266, -16.035], [-5.204, -0.368, -16.034], [-1.428, 0.358, -16.035], [-2.262, 4.718, -15.352], [-3.521, 1.084, -15.353], [-4.78, -2.55, -15.354], [-3.102, -1.097, -14.677], [-1.842, 2.536, -14.679], [-5.62, 1.81, -14.678], [-5.039, -0.003, -11.616], [-2.524, 4.363, -11.618], [-2.526, -0.002, -11.619], [-3.787, -2.186, -11.62], [-3.786, 2.187, -11.618], [-0.008, -0.005, -11.622], [-1.266, 2.18, -11.614], [-5.04, -0.0, -10.514], [-2.524, 4.359, -10.517], [-2.523, -0.001, -10.516], [-3.781, -2.181, -10.517], [-0.006, -0.002, -10.519], [-3.782, 2.182, -10.516], [-1.264, 2.179, -10.511], [-1.263, 0.724, -10.028], [-1.265, 5.087, -10.03], [-3.78, 0.727, -10.03], [-2.522, -1.454, -10.03], [-5.039, -1.454, -10.029], [-5.043, 2.907, -10.031], [-2.523, 2.906, -10.027], [-1.264, 5.089, -8.48], [-1.268, 0.727, -8.481], [-5.04, -1.452, -8.48], [-3.781, 0.726, -8.483], [-2.522, -1.452, -8.482], [-5.041, 2.91, -8.482], [-2.522, 2.907, -8.479], [-3.781, 3.636, -7.967], [-2.525, 1.454, -7.965], [-1.264, 3.635, -7.966], [-1.264, -0.726, -7.968], [-3.78, -0.726, -7.966], [-5.039, 1.455, -7.967], [-5.044, -2.907, -7.969], [-3.778, 3.632, -6.424], [-1.261, 3.634, -6.424], [-2.522, 1.455, -6.424], [-5.04, 1.45, -6.424], [-1.259, -0.725, -6.427], [-3.779, -0.73, -6.424], [-5.039, -2.907, -6.426], [-5.037, -0.003, -5.91], [-2.52, -0.001, -5.915], [-3.782, 2.179, -5.909], [-3.779, -2.183, -5.912], [-2.52, 4.363, -5.914], [-0.002, 0.001, -5.91], [-1.262, 2.18, -5.911], [-5.036, -0.001, -4.368], [-3.778, -2.18, -4.369], [-3.78, 2.18, -4.367], [-2.518, 4.364, -4.37], [-2.522, 0.002, -4.372], [-0.0, 0.001, -4.368], [-1.263, 2.182, -4.368], [-5.038, -1.455, -3.854], [-1.258, 5.088, -3.854], [-3.779, 0.727, -3.853], [-5.037, 2.909, -3.853], [-1.262, 0.727, -3.855], [-2.522, 2.91, -3.855], [-2.52, -1.451, -3.855], [-5.036, -1.454, -2.313], [-1.259, 5.088, -2.313], [-3.777, 0.727, -2.313], [-5.036, 2.907, -2.313], [-1.259, 0.727, -2.313], [-2.518, 2.907, -2.313], [-2.518, -1.454, -2.313], [-3.777, -0.727, -1.799], [-5.036, 1.454, -1.799], [-2.518, 1.454, -1.799], [-3.777, 3.634, -1.799], [-5.036, -2.907, -1.799], [-1.259, 3.634, -1.799], [-1.259, -0.727, -1.799], [-3.777, -0.727, -0.257], [-5.036, 1.454, -0.257], [-2.518, 1.454, -0.257], [-3.777, 3.634, -0.257], [-5.036, -2.907, -0.257], [-1.259, 3.634, -0.257], [-1.259, -0.727, -0.257], [-2.518, 0.0, 0.257], [-3.777, 2.18, 0.257], [-1.259, 2.18, 0.257], [-2.518, 4.361, 0.257], [-3.777, -2.18, 0.257], [-5.036, 0.0, 0.257], [-1.259, 6.541, 0.257], [-2.518, 0.0, 1.799], [-3.777, 2.18, 1.799], [-1.259, 2.18, 1.799], [-2.518, 4.361, 1.799], [-3.777, -2.18, 1.799], [-5.036, 0.0, 1.799], [-1.259, 6.541, 1.799], [-1.259, 0.727, 2.313], [-2.518, 2.907, 2.313], [-5.036, -1.454, 2.313], [-1.259, 5.088, 2.313], [-2.518, -1.454, 2.313], [-3.777, 0.727, 2.313], [-5.036, 2.907, 2.313], [-1.254, 0.73, 3.855], [-2.515, 2.913, 3.853], [-5.031, -1.454, 3.855], [-1.256, 5.087, 3.85], [-2.512, -1.452, 3.854], [-3.773, 0.728, 3.855], [-5.031, 2.91, 3.855], [-2.515, 1.46, 4.365], [-1.253, -0.725, 4.367], [-5.034, 1.455, 4.364], [-3.773, 3.636, 4.366], [-1.254, 3.636, 4.367], [-3.773, -0.726, 4.366], [-5.031, -2.907, 4.371], [-2.517, 1.454, 5.909], [-5.034, 1.458, 5.908], [-3.777, 3.637, 5.908], [-1.26, -0.722, 5.91], [-1.256, 3.634, 5.912], [-3.772, -0.726, 5.909], [-5.033, -2.905, 5.913], [-5.03, 0.003, 6.424], [0.001, 0.002, 6.425], [-3.775, -2.178, 6.425], [-2.517, 4.364, 6.422], [-1.258, 2.18, 6.423], [-3.774, 2.182, 6.422], [-2.517, 0.003, 6.425], [-5.033, -4.356, 7.972], [-5.033, -0.0, 7.973], [-3.771, -2.181, 7.97], [-2.512, 4.364, 7.972], [-3.773, 2.185, 7.972], [-1.25, 2.185, 7.97], [-2.512, 0.003, 7.971], [-1.254, 5.092, 8.457], [-3.774, 0.73, 8.454], [-1.255, 0.733, 8.458], [-2.514, -1.45, 8.457], [-2.512, 2.909, 8.456], [-5.027, -1.453, 8.461], [-5.032, 2.909, 8.462], [-1.256, 5.089, 9.56], [-1.251, 0.73, 9.561], [-3.781, 0.736, 9.556], [-2.506, -1.444, 9.56], [-2.513, 2.912, 9.559], [-5.028, -1.449, 9.563], [-5.031, 2.911, 9.564], [-5.738, 0.426, 12.578], [-1.96, 1.152, 12.575], [-3.219, -2.482, 12.576], [-1.541, -1.028, 13.253], [-4.059, 1.88, 13.252], [-5.317, -1.754, 13.251], [-4.894, -3.936, 13.933], [-2.376, 3.331, 13.933], [-3.635, -0.302, 13.933], [-1.458, -1.058, 15.534], [-3.975, 1.849, 15.533], [-5.234, -1.785, 15.533], [-4.814, -3.966, 16.291], [-2.296, 3.302, 16.291], [-3.555, -0.332, 16.291], [-1.88, 1.123, 17.076], [-3.139, -2.511, 17.076], [-5.657, 0.396, 17.076], [-4.77, -3.981, 18.615], [-2.252, 3.287, 18.615], [-3.511, -0.347, 18.615], [-1.834, 1.107, 19.396], [-3.092, -2.527, 19.396], [-5.61, 0.38, 19.396], [-3.932, 1.834, 20.177], [-5.191, -1.8, 20.177], [-1.415, -1.074, 20.177], [-1.783, 1.089, 21.716], [-3.042, -2.545, 21.716], [-5.56, 0.362, 21.716], [-3.884, 1.817, 22.501], [-5.143, -1.817, 22.501], [-1.367, -1.091, 22.501]]}}], "notes_on_the_results": {"notes": ["at hole barriers under 0.59 eV the Fermi level is inside r²SCAN's own valence band, whose holes may hold the barrier up"]}, "run_times": ["structure search with the learned potential PET-MAD, 3 runs (199 to 258 atoms): 1,532 to 2,328 s each on 16 vCPUs (AMD EPYC).", "r²SCAN relaxation in our DFT code, 3 runs (199 to 258 atoms): 151 to 309 s each on 16 vCPUs (AMD EPYC).", "r²SCAN single point in our DFT code, 3 runs (199 to 258 atoms): 845 to 1,653 s each on 16 vCPUs (AMD EPYC)."]}